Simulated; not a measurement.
{"formula": "V2CrRu", "space_group": "P4/mmm", "property": "electric field gradients and quadrupole couplings", "method": {"name": "r²SCAN", "program": "dft", "known_error": "In our tests on 74 crystals, none a known magnet or with a U, 83 quadrupole couplings lay typically 10% from the measured ones, but small ones can be far off, and in four salts with nearly degenerate d orbitals Fe's Mössbauer splittings were mostly 1.6 to 3 times too large."}, "notes": ["The gradients are for atoms at rest. Vzz is the tensor's principal value of largest size. A coupling is the size of eQVzz/h, for the isotope's tabulated quadrupole moment Q (Stone, IAEA, INDC(NDS)-0833, 2021).", "The gradients are those of the magnetic state, whose order, uneven filling of the orbitals or slight distortion can give a site a gradient or an asymmetry that the structure's symmetry forbids. Where it makes a site's atoms differ, the largest is given. An NQR line leaves out the hyperfine field of that order, which would split it.", "The remaining notes are on the crystal's structure and ground state.", "r²SCAN puts the magnetic metals Cr, Fe and Co too low in energy beside many of their compounds, so one that has been made can seem unstable, most of all where that element is among its competing phases.", "r²SCAN can give a metal moments that are too large, or that the real one lacks, and can choose the wrong order."], "caution": "Some of these results are doubtful; see the notes after them.", "structure": {"cell": {"a": 2.95, "c": 5.934}, "sites": [["V", "2g", 0, 0, 0.2414], ["Cr", "1c", 0.5, 0.5, 0], ["Ru", "1d", 0.5, 0.5, 0.5]], "relaxed_in": "r²SCAN", "starting_structure": "a calculated one from the Open Quantum Materials Database"}, "values": {"sites": {"V": {"Vzz_1e21_V_per_m2": -0.12, "asymmetry": 0.0, "Vzz_axis": "along c", "isotope": "51V", "quadrupole_coupling_size_MHz": 0.147, "highest_NQR_line_MHz": 0.032}, "Cr": {"Vzz_1e21_V_per_m2": 1.44, "asymmetry": 0.0, "isotope": "53Cr", "quadrupole_coupling_size_MHz": 5.23, "highest_NQR_line_MHz": 2.62}, "Ru": {"Vzz_1e21_V_per_m2": -1.38, "asymmetry": 0.0, "isotope": "101Ru", "quadrupole_coupling_size_MHz": 15.3, "highest_NQR_line_MHz": 4.6}}}, "ground_state": {"method": "r²SCAN", "program": "dft", "energy_above_hull_meV_per_atom": 19, "magnetic_order": "ferrimagnetic"}, "notes_on_the_results": {"notes": ["At V, a coarser mesh of k-points changes the gradient by 9%.", "By Löwdin's projections, V's d orbitals hold 3.86 electrons, and dxy + dx²−y² − (dxz + dyz)/2 − dz² is 0.00, with z along the axis of Vzz. These counts move charge from anions to cations, so they compare only between sites with like neighbours, and to about 0.03 electron. A positive imbalance makes Vzz more positive, but uneven p orbitals, which aren't counted, often outweigh it.", "At Cr and Ru, a coarser mesh of k-points may change the gradient by up to a quarter, or by 0.04 × 10²¹ V/m² where it is small."]}, "run_times": {"this_property": ["r²SCAN single point with electric field gradients, 2 runs (4 atoms, spin-polarised): 48 s (7,744 k-points) and 1.7 min (18,772 k-points) on 16 vCPUs (AMD EPYC).", "r²SCAN single point (4 atoms, 3,872 k-points, spin-polarised): 66 s on 4 vCPUs (AMD EPYC).", "Together these used 44 vCPU-minutes."]}}